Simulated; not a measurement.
{"formula": "SrMoO4", "space_group": "I4_1/a", "property": "orbital make-up of the electronic states", "method": {"name": "r²SCAN, with Löwdin's projections of the states", "program": "our DFT code", "known_error": "In our tests on 61 crystals, our DFT code and VASP agreed within 0.05 eV on a centre and 1 point on a share nine times in ten, but another choice of orbitals often changes a share by 10 to 60% of itself, and typically moves a centre by 0.1 eV, or by 0.3 for an early metal's d and 0.7 for a metal's p."}, "notes": ["Our DFT code projects the states on free atoms' orbitals, made orthogonal by Löwdin's method, and our own script averages over energy, so counts and shares are approximate.", "A shell's centre is the mean energy of the middle 80% of its filled states, over all its element's atoms, and its marks are the means around their 10% and 90% points. Its count includes its share of the bonds, so a formally empty shell has one too.", "What a shell has below the lowest energy that is counted, as in the 2s bands of N, O and F, is left out, so its count can be short.", "Energies are from the valence-band top, and states are counted down to −12 eV. A shell may have gaps between its marks, so its centre is a mean and needn't be a level. Weight in a distant band can pull a mark far out, and the centre too.", "The shares of the highest filled and the lowest empty state are means over any states that are degenerate with them. Those within 0.3 eV can differ, since a flatter band nearby can outweigh that state.", "The rest of the states lies in shells that aren't named, such as most elements' outer s, or in no orbital, as between the atoms. Most metals' empty p shells aren't projected on, so their neighbours' counts and shares take in part of that weight.", "The empty d shell of Sr is projected on for the shares, and not for the counts.", "The d shell of Sr is wide enough to take in part of the neighbours' states, so its weight in the filled states can be too high.", "The remaining notes are on the crystal's structure and ground state.", "In a wide-gap oxide of Ti, V, Nb, Ta, Mo or W, the gap in r²SCAN is typically 0 to 15% below the measured edge of absorption, by our tests."], "caution": "The crystal's structure or ground state is in some doubt; see the notes after the results.", "structure": {"origin_choice": 2, "cell": {"a": 5.411, "c": 11.987}, "sites": [["Sr", "4a", 0, 0.25, 0.125], ["Mo", "4b", 0, 0.25, 0.625], ["O", "16f", 0.138, 0.0137, 0.7065]], "relaxed_in": "r²SCAN", "starting_structure": "a measured one from the Crystallography Open Database"}, "values": {"filled_shells": {"Mo 4d": {"electrons_per_atom": 3.4, "centre_eV": -3.54, "lower_mark_eV": -4.2, "upper_mark_eV": -2.8}, "O 2p": {"electrons_per_atom": 4.9, "centre_eV": -1.8, "lower_mark_eV": -3.8, "upper_mark_eV": -0.3}}, "shares_within_0.3_eV_of_the_valence_band_top_percent": {"O 2p": 97, "Sr 4d": 1, "the rest": 2}, "shares_within_0.3_eV_of_the_conduction_band_bottom_percent": {"Mo 4d": 57, "O 2p": 31, "Sr 4d": 7, "the rest": 5}, "shares_of_the_highest_filled_state_percent": {"O 2p": 98, "the rest": 1}, "shares_of_the_lowest_empty_state_percent": {"Mo 4d": 59, "O 2p": 24, "Sr 4d": 7, "the rest": 9}}, "ground_state": {"method": "r²SCAN", "program": "our DFT code", "energy_above_hull_meV_per_atom": 0, "magnetic_order": "none"}, "notes_on_the_results": {"notes": ["The remaining notes are on the crystal's structure and ground state.", "Learned potentials relaxed some other structures of this formula and put them higher, and DFT didn't calculate them, so one may still be lower."]}, "run_times": {"this_property": ["Our DFT code, r²SCAN single point with density of states, 2 runs (12 atoms, 5×5×5 k-mesh, 11×11×11 k-mesh for the density of states): 7 to 12 s each on 16 vCPUs (AMD EPYC).", "Of these, the runs added for the analysis of the shells used 1.9 vCPU-minutes.", "Of these, the runs added for the analysis of the band edges used 3.2 vCPU-minutes."]}}